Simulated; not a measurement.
{"property": "capture of carriers at a defect's level", "host": "zinc-blende GaAs", "formula": "GaAs", "space_group": "F-43m", "defect": "Ga on a site of As next to a vacancy of As", "symbol": "Ga_As–v_As", "level": "(+1/0)", "series": ["Capture at the levels of Ga_As–v_As in zinc-blende GaAs", "Capture at the (+1/0) level of Ga_As in zinc-blende GaAs, alone and with a neighbouring defect", "Capture at the (+1/0) level of v_As in zinc-blende GaAs, alone and with a neighbouring defect"], "method": "Every value is calculated by DFT, and not measured, in our plane-wave PAW DFT code. Each is under its method's name: the screened hybrid HSE06; DD-r²SCAN, which is r²SCAN with a share of 1/ε∞ = 0.086 of unscreened exact exchange; the middle-range hybrid HISS; or plain r²SCAN, whose gap is too narrow. The cell has 216 sites, on r²SCAN's lattice, with one mean-value k-point and smooth cutoffs centred on 300 eV (HSE06 and HISS) and 360 eV (DD-r²SCAN and r²SCAN). The defect's runs and the band edges take large frozen cores for As. Each charge's start came from a search of many sites, shapes and spins in r²SCAN and HSE06, on an earlier build. HSE06 relaxed those starts. To find two states that a downhill path joins, one charge's structure is then given the other charge and relaxed. Each method relaxed both states at those spins, and followed each along the line through the minima, with closed shells kept unpolarised. Lower electronic states were searched for at both minima's structures, and not at the other points. The points take a looser SCF tolerance than the default, which moved a test's energy by under 0.2 meV. Where the carrier leaves its orbital on the defect, the difference of the two curves is extended as a straight line. Levels have Kumagai and Oba's correction (Phys. Rev. B 89, 195205), and count from that method's own band edges. The ions beyond the cell are added, as a second vibration that a point charge displaces, to the relaxation energies, Huang–Rhys factors, light, barriers and cross-sections. Cross-sections follow Alkauskas, Yan and Van de Walle (Phys. Rev. B 90, 075202), on each method's anharmonic curves. All take HSE06's electron–phonon coupling with the bands within 26 meV of the edge, uncorrected for the cell's charge, and a point charge's Sommerfeld factor at HSE06's harmonic mean mass. That analysis is by our own code. There is no spin–orbit coupling, dispersion term, vibrational entropy or narrowing of the gap by vibrations.", "lab_check": {"result": "This kind missed most of the marks that were set before it was compared with measurements. Only its levels passed. The figures are HSE06's, mostly for Si, Ge and GaN, and no gate oxide or silicon nitride was checked.", "levels": "Passed in HSE06 and DD-r²SCAN, and missed in the other two. 55 of 57 were found, and missed by 0.13 eV on average (10% of the gap), and by up to 0.67. DD-r²SCAN's missed by 0.13, HISS's by 0.18 and r²SCAN's by 0.28. Differences within a host missed by 0.14 eV, which is 90% of their mean size, though those over 0.2 eV had the right sign in 93% of pairs. The only three in oxides (Ga₂O₃ and ZnO) were all about 0.4 eV too shallow (34 to 71% of their depth). HSE06's gaps of GaN and AlN are 8% too narrow, and the other hybrids' 5 to 16% too wide. Oxides' gaps may be further off.", "relaxation_energies": "Missed. 20 were too large by 0.17 eV on average (53% of the measured mean), as an offset and not a factor, and the other hybrids' were larger still. In GaN about 0.07 eV of that comes from how the measured ones are defined. Changes within a host were good to 28%, and those over 0.1 eV had the right sign in 96% of pairs. Ten phonon energies were 37% too low, largely as they leave out the ions beyond the cell.", "light": "Missed. All 16 energies were too low, by 0.45 eV on average (17%; DD-r²SCAN's missed by 12% and HISS's by 11%) and by up to 1.3 in ZnO, though changes over 0.2 eV within a host all had the right sign. Ten widths in GaN were within 11% on average, but their order was unreliable.", "cross_sections": "Missed badly. 30 of 44 got a value. The 16 that release under three times their relaxation energy were off by a median factor of 10, and by up to 10⁵. The other 14 were off by a median factor of about 6,000, and by up to 10¹⁰ or more, nearly all too low, as were all 7 at attractive centres.", "barriers": "Missed. The cross-sections' own had a value for only 11, which missed by 0.02 eV on average, or as much as their size. Of the 16 classical barriers on the curves, 8 were under 0.1 eV, and the rest were 0.12 to 2.3 eV. So a high barrier or a small cross-section here doesn't show that the real capture is slow."}, "known_error": "A random sample, of 69 levels of 25 defects, was repeated in HSE06 in a cell about twice as large, at one k-point. In gaps over 2 eV the levels moved by 0.3% of the gap on average, the relaxation energies by 1.5% of their mean and the barriers by 5% of theirs. In narrower gaps those were 1.3%, 7% and 27%, the last mostly in a few cases. Cross-sections typically moved under twofold, but at worst by over 10⁵ (in Ge). By the later, fuller set of those repeats, about one in nine distances between the minima, and one in seven Huang–Rhys factors, moved by 10% or more. Searching 26 crossings in all coordinates changed their barriers by about 20% of their mean, and lowered 5 by over 0.1 eV. In a small cell, VASP's HSE06 repeated 172 sums of the two relaxation energies to 0.3% of their mean in the wider gaps, and to 0.5% in the narrower. In one more it ended in another electronic state, and was 55% higher. A barrier that rests on an extended curve is rough. Searching 61 defects again, with three times the random moves, found a lower state at 7 of their 183 stable charges (4%).", "definitions": "Q is the mass-weighted distance along the straight line from the higher charge's minimum (x = 0) to the lower's (x = 1). A charge's relaxation energy is its energy at the other's structure above its own minimum. Its phonon energy is from the cell's curvature along Q about that minimum, and its Huang–Rhys factor counts the phonons in its relaxation. A barrier on the curves is the least classical energy at which the two states meet, with the carrier at its band's edge. Tunnelling or a crossing off the line can make a real activation energy far lower, and a repulsive centre's field adds to it. Marcus's is (released − λ)²/4λ, for the mean relaxation energy λ, where the two are within twofold. A capture is inverted if it releases more than the final charge's relaxation energy. Light's energies are vertical ones, between the level and that band's edge. They're given where they lie in the gap and both charges keep the carrier on the defect, and don't show that it glows. A width is at half height, for a Gaussian. It takes one vibration along the line for all those in the cell, and so is narrower than they would give wherever soft and stiff ones both take part. A cross-section is for direct capture by many phonons alone, into one final structure, and is the coefficient over √(3kT/m), with the density-of-states mass. It leaves out capture through excited or hydrogen-like states, other vibrations, Auger capture and light, so a real one can be far larger. The carrier is taken to be in its band, though many oxides trap holes by themselves. A host's atom between the sites, with an empty site beside it, has sometimes just swung aside by about 1 Å, with its bonds whole. A small v is a vacancy.", "notes_with_values_in_HSE06_unless_they_name_another_method": ["Some of these results are doubtful; see the notes after them."], "band_gap_eV": {"HSE06": 1.35, "DD-r²SCAN": 1.35, "HISS": 1.72, "r²SCAN": 0.96}, "level_above_valence_band_eV": {"HSE06": 0.5, "DD-r²SCAN": 0.42, "HISS": 0.71, "r²SCAN": 0.2}, "distance_between_the_minima_u½Å": {"HSE06": 6.66, "DD-r²SCAN": 6.82, "HISS": 6.81, "r²SCAN": 6.51}, "longest_move_of_an_atom_Å": {"HSE06": 0.56, "DD-r²SCAN": 0.56, "HISS": 0.57, "r²SCAN": 0.52}, "part_of_each_relaxation_energy_from_ions_beyond_the_cell_eV": 0.01, "states": [{"charge": 1, "net_spin_μB": 0, "structure_in_HSE06": "One Ga lies 0.87 Å from a 4-fold site of As, with 3 Ga at 2.44 to 2.49 Å. A 4-fold site of As is empty, 3.17 Å from the Ga. Of the host's other atoms, these have drawn together: Ga–Ga from 4.01 to 2.67 Å.", "relaxation_energy_eV": {"HSE06": 0.34, "DD-r²SCAN": 0.29, "HISS": 0.49, "r²SCAN": 0.19}, "phonon_energy_meV": {"HSE06": 10, "DD-r²SCAN": 10, "HISS": 11, "r²SCAN": 9}, "Huang_Rhys_factor": {"HSE06": 33.0, "DD-r²SCAN": 29.0, "HISS": 43.0, "r²SCAN": 20.0}}, {"charge": 0, "net_spin_μB": 1, "structure_in_HSE06": "One Ga lies 0.46 Å from a 4-fold site of As, with 4 Ga at 2.43 to 2.64 Å. A 4-fold site of As is empty, 3.55 Å from the Ga. Of the host's other atoms, these have drawn together: Ga–Ga from 4.01 to 2.78 Å.", "relaxation_energy_eV": {"HSE06": 0.71, "DD-r²SCAN": 0.74, "HISS": 0.75, "r²SCAN": 0.68}, "phonon_energy_meV": {"HSE06": 17, "DD-r²SCAN": 17, "HISS": 15, "r²SCAN": 17}, "Huang_Rhys_factor": {"HSE06": 43.0, "DD-r²SCAN": 44.0, "HISS": 49.0, "r²SCAN": 39.0}}], "electron_capture": {"reaction": "Ga_As–v_As(+1) + e⁻ → Ga_As–v_As(0)", "centre": "attractive", "energy_released_eV": {"HSE06": 0.85, "DD-r²SCAN": 0.92, "HISS": 1.01, "r²SCAN": 0.76}, "barrier_rests_on_an_extended_curve_in": "HSE06, DD-r²SCAN, HISS and r²SCAN", "barrier_on_the_curves_eV": {"HSE06": 0.01, "DD-r²SCAN": 0.01, "HISS": 0.03, "r²SCAN": 0.0}, "Marcus's_barrier_eV": {"HISS": 0.06}, "emitted_light_eV": {"HSE06": 0.14, "DD-r²SCAN": 0.19, "HISS": 0.26, "r²SCAN": 0.08}, "its_width_at_0_K_eV": {"HISS": 0.19}, "absorbed_light_that_frees_the_carrier_eV": {"HSE06": 1.19, "DD-r²SCAN": 1.22, "HISS": 1.5, "r²SCAN": 0.95}, "doubts_on_the_cross_section": "An attractive centre often captures much faster through its hydrogen-like states.", "direct_multiphonon_cross_section_at_300_K_cm²": {"HSE06": 6e-15, "DD-r²SCAN": 5e-15, "HISS": 3.2e-15, "r²SCAN": 5.9e-15}, "its_range_among_the_hybrids_in_decades": 0.3, "in_HSE06": {"coupling_eV_per_u½Å": 0.0047, "coupling_taken_at": "Ga_As–v_As(0)", "Sommerfeld_factor_at_300_K": 3.2, "coefficient_at_300_K_cm³_per_s": 2.9e-07, "cross_section_cm²": {"150 K": 1.2e-14, "450 K": 3.8e-15}, "its_activation_energy_near_300_K_eV": -0.03}}, "hole_capture": {"reaction": "Ga_As–v_As(0) + h⁺ → Ga_As–v_As(+1)", "centre": "neutral", "energy_released_eV": {"HSE06": 0.5, "DD-r²SCAN": 0.42, "HISS": 0.71, "r²SCAN": 0.2}, "barrier_on_the_curves_eV": {"HSE06": 0.11, "DD-r²SCAN": 0.09, "HISS": 0.14, "r²SCAN": 0.0}, "Marcus's_barrier_eV": {"HISS": 0.0}, "emitted_light_eV": {"HSE06": 0.16, "DD-r²SCAN": 0.13, "HISS": 0.22}, "its_width_at_0_K_eV": {"HSE06": 0.1, "DD-r²SCAN": 0.09, "HISS": 0.12}, "absorbed_light_that_frees_the_carrier_eV": {"HSE06": 1.21, "DD-r²SCAN": 1.16, "HISS": 1.46, "r²SCAN": 0.88}, "doubts_on_the_cross_section": "With the coupling at Ga_As–v_As(0) instead, HSE06 gives 4.3e-16 cm². A value over 7.3e-14 cm² passes what s-wave scattering allows at 300 K, so it only shows that the capture is very fast.", "direct_multiphonon_cross_section_at_300_K_cm²": {"HSE06": 5.8e-15, "DD-r²SCAN": 1.1e-14, "HISS": 2.2e-15, "r²SCAN": 1.4e-13}, "its_range_among_the_hybrids_in_decades": 0.7, "in_HSE06": {"coupling_eV_per_u½Å": 0.012, "coupling_taken_at": "Ga_As–v_As(+1)", "Sommerfeld_factor_at_300_K": 1.0, "coefficient_at_300_K_cm³_per_s": 8.9e-08, "cross_section_cm²": {"150 K": 3.1e-15, "450 K": 8.7e-15}, "its_activation_energy_near_300_K_eV": 0.03}}, "agreement_between_methods": {"the_level_lies": {"in the gap's lower half": "HSE06, DD-r²SCAN, HISS and r²SCAN"}, "the_lower_barrier_on_the_curves_is": {"the electron's": "HSE06, DD-r²SCAN and HISS", "neither, within 0.05 eV or both too high": "r²SCAN"}, "the_electron's_capture_is": {"inverted": "HSE06, DD-r²SCAN, HISS and r²SCAN"}, "the_hole's_capture_is": {"inverted": "HSE06, DD-r²SCAN, HISS and r²SCAN"}, "range_of_λ_among_the_hybrids_as_percent_of_its_mean": 19}, "atoms_in_HSE06": {"orbital_that_takes_the_carrier": "By Löwdin's projections at x = 0.4 and one k-point, which can make like atoms differ, it has 28% on Ga8 (mostly p) and 21% on Ga1 (mostly p), and 11% on the half of the atoms that is furthest from the defect.", "bonds_and_near_distances_that_change_most_Å_from_+1_to_0": ["Ga8–Ga1 3.637 → 2.643", "Ga3–Ga2 2.665 → 2.778", "Ga6–Ga3 4.227 → 4.130", "Ga3–Ga7 4.228 → 4.130", "As4–Ga8 2.399 → 2.485", "Ga8–As2 2.410 → 2.482", "As3–Ga8 2.410 → 2.482", "Ga3–As1 2.599 → 2.640", "Ga2–Ga7 3.871 → 3.912"], "shortest_distances_between_a_vacancy's_neighbours_Å": ["Ga–Ga 2.67 → 2.78 (4.01 in the perfect crystal)", "Ga–Ga 3.87 → 3.91 (4.01 in the perfect crystal)", "Ga–Ga 3.87 → 3.91 (4.01 in the perfect crystal)", "Ga–Ga 4.23 → 4.13 (4.01 in the perfect crystal)", "Ga–Ga 4.23 → 4.13 (4.01 in the perfect crystal)", "Ga–Ga 4.71 → 4.70 (4.01 in the perfect crystal)"], "columns": "atom | place at x = 0, in Å from the defect's middle | move to x = 1, in Å | moments at x = 0 and 1, in μB | Bader charges likewise", "nearest_atoms": ["Ga1 | -1.12 0.10 -1.12 | -0.27 -0.21 -0.27 | 0.00 0.22 | 0.10 0.02", "Ga2 | 0.34 -1.30 0.34 | -0.15 0.02 -0.15 | 0.00 0.01 | 0.28 0.28", "Ga3 | 2.21 -1.55 2.21 | -0.07 0.06 -0.07 | 0.00 -0.01 | 0.55 0.51", "Ga4 | -0.32 1.14 -3.17 | 0.00 0.02 0.01 | 0.00 0.06 | 0.52 0.54", "Ga5 | -3.17 1.14 -0.32 | 0.01 0.02 0.00 | 0.00 0.06 | 0.52 0.54", "Ga6 | -0.58 1.58 2.75 | 0.01 -0.02 0.00 | 0.00 0.01 | 0.74 0.74", "Ga7 | 2.75 1.58 -0.58 | 0.00 -0.02 0.01 | 0.00 0.01 | 0.74 0.74", "Ga8 | -3.36 -1.69 -3.36 | 0.34 0.27 0.34 | 0.00 0.17 | 0.73 0.60", "As1 | 3.77 -0.18 3.77 | -0.01 -0.01 -0.01 | 0.00 0.00 | -0.78 -0.78", "As2 | -1.65 -2.91 -4.53 | -0.04 0.02 0.02 | 0.00 0.05 | -0.80 -0.80", "As3 | -4.53 -2.91 -1.65 | 0.02 0.02 -0.04 | 0.00 0.05 | -0.80 -0.80", "As4 | -4.59 -0.03 -4.59 | 0.08 -0.07 0.08 | 0.00 0.01 | -0.80 -0.81"]}, "curves_in_HSE06": {"columns": "x | Q in u½Å | the cell's energy in eV above its own minimum, of Ga_As–v_As(+1) | of Ga_As–v_As(0). Brackets mark a point that the curve leaves out, as one charge's electrons are changing their state there or before it, and a dash one that wasn't obtained.", "points": ["-1.89 | -12.56 | 2.586 | –", "-1.41 | -9.41 | 1.406 | –", "-0.97 | -6.45 | 0.625 | –", "-0.54 | -3.60 | 0.178 | (1.080)", "0.00 | 0.00 | 0.000 | 0.699", "0.20 | 1.33 | 0.019 | 0.487", "0.40 | 2.66 | 0.068 | 0.302", "0.60 | 4.00 | 0.137 | 0.151", "0.80 | 5.33 | 0.219 | 0.044", "1.00 | 6.66 | 0.325 | 0.000", "1.37 | 9.14 | 0.828 | 0.324", "1.48 | 9.85 | 1.176 | 0.640", "1.64 | 10.89 | 2.050 | 1.478", "1.76 | 11.75 | (3.267) | 2.695"]}, "host_crystal": {"primitive_cell_Å": ["2.8340 -2.8341 0.0000", "-2.8340 0.0000 -2.8340", "2.8340 2.8341 0.0000"], "supercell_matrix": [[3, 6, 3], [3, 0, 3], [3, 0, -3]], "nearest_image_Å": 17, "means_over_directions_in_r²SCAN": {"optical_permittivity": 11.67, "static_permittivity": 13.6, "mean_longitudinal_optical_phonon_meV": 36}, "masses_of_one_band_and_valley_in_HSE06": {"electron": {"density_of_states": 0.061, "harmonic_mean": 0.061}, "hole": {"density_of_states": 0.58, "harmonic_mean": 0.13}}}, "notes_on_the_results": {"notes_with_values_in_HSE06_unless_they_name_another_method": ["This Ga_As–v_As(0) lies 0.06 eV above the lowest that was found at that charge, though at one k-point that may only reflect how it's turned. The level between the two charges' lowest states is at 0.44 eV from the valence band's edge.", "In this host bonds that should be equal can come out slightly unequal. "]}, "run_times": ["HSE06 relaxation and search for lower electronic states in our DFT code, 3 runs (215 atoms): 26 to 43 s each on one H100.", "HSE06 in our DFT code: both charges' relaxations, the points of both curves, and the searches for lower electronic states (215 atoms): 250 s on one H100.", "HSE06 relaxation of the perfect supercell, and band edges in the primitive cell, in our DFT code (216 atoms): 13 s on one H200.", "HSE06 electron–phonon couplings with the band edges in our DFT code (215 atoms): 177 s on one H100.", "DD-r²SCAN in our DFT code: both charges' relaxations, the points of both curves, and the searches for lower electronic states (215 atoms): 388 s on one H100.", "DD-r²SCAN relaxation of the perfect supercell, and band edges in the primitive cell, in our DFT code (216 atoms): 17 s on one H100.", "HISS in our DFT code: both charges' relaxations, the points of both curves, and the searches for lower electronic states (215 atoms): 348 s on one H100.", "HISS relaxation of the perfect supercell, and band edges in the primitive cell, in our DFT code (216 atoms): 24 s on one H100.", "r²SCAN in our DFT code: both charges' relaxations, the points of both curves, and the searches for lower electronic states (215 atoms): 2,258 s on 32 vCPUs (Intel Xeon 6975P-C).", "r²SCAN relaxation of the perfect supercell, and band edges in the primitive cell, in our DFT code (216 atoms): 34 s on 32 vCPUs (AMD EPYC)."]}